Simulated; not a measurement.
{"formula": "ZnAs", "space_group": "Pbca", "property": "surface energy and band edges", "of": {"face": "(1 0 0)", "termination": "As, with Zn at 0.57 Å beneath it as cut"}, "method": {"name": "r²SCAN on a slab, with HSE06 for the band edges that are marked so", "program": "dft", "known_error": "In our tests on ten faces, ionisation energies were on average 0.4 eV off in HSE06 and 0.8 in r²SCAN, and up to 1.1 and 1.7 too low (MgO), and seven faces' affinities 0.3 and 0.4 eV off on average, and up to 0.9 and 1.2; the surface energy is untested."}, "notes": ["The cut breaks 14.6 Zn–As (2.58 to 2.66 Å) bonds per nm², for the two new faces together.", "The slab is bare and stoichiometric. A learned potential (PET-OMat) chose its cut and starting positions, from which r²SCAN relaxed it, with its middle held. A reconstruction may have been missed."], "structure": {"cell": {"a": 5.676, "b": 7.24, "c": 7.563}, "sites": [["Zn", "8c", 0.0361, 0.1149, 0.1333], ["As", "8c", 0.1367, 0.5738, 0.8991]], "relaxed_in": "r²SCAN", "starting_structure": "a measured one from the Crystallography Open Database", "slab": {"atoms": 48, "thickness_A": 17.0, "surface_cell": {"a": 7.24, "b": 7.56, "gamma": 90.0}}}, "values": {"surface_energy_J_per_m2": 0.56, "ionisation_energy_eV": 5.03, "electron_affinity_eV": 4.41, "ionisation_energy_hse06_eV": 5.19, "electron_affinity_hse06_eV": 4.29, "gap_at_face_eV": 0.62, "tensile_surface_stress_averaged_over_directions_N_per_m": 0.9, "outer_atoms_move_out_from_slab_middle_A": {"As": 0.27}}, "ground_state": {"method": "r²SCAN", "program": "dft", "energy_above_hull_meV_per_atom": 23, "magnetic_order": "none"}, "notes_on_the_results": {"notes": ["The remaining notes are on the crystal's structure and ground state.", "At its size, the gap in r²SCAN is typically 20 to 40% too narrow, by our tests, and can be under half the real one."]}, "run_times": {"this_property": ["The learned potential PET-OMat, first guess at the structure, which DFT may not use (16 atoms): 6 s on 4 vCPUs (Intel Xeon).", "The learned potential PET-OMat, screening and relaxations of candidate slabs, 4 runs: from 53 s (at most 128 atoms, 1 face) to 7.6 min (at most 128 atoms, 13 faces) on 16 vCPUs (AMD EPYC), summing to 14 min.", "r²SCAN relaxation in a fixed cell (32 atoms, 16 k-points, cell with vacuum, 4 steps): 31 s on 16 vCPUs (AMD EPYC).", "r²SCAN relaxation in a fixed cell (32 atoms, 12 k-points, cell with vacuum, 5 steps): 1.8 min on 4 vCPUs (Intel Xeon 6975P-C).", "r²SCAN single point, 4 runs: from 20 s (16 atoms, 100 k-points) to 88 s (32 atoms, 16 k-points, cell with vacuum) on 4 vCPUs (Intel Xeon), summing to 3.5 min.", "r²SCAN relaxation in a fixed cell (48 atoms, 16 k-points, cell with vacuum, 4 steps): 3.1 min on 4 vCPUs (Intel Xeon 6975P-C).", "r²SCAN relaxation in a fixed cell, 3 runs (12 k-points, cell with vacuum): from 24 s (32 atoms, 9 steps) to 2.6 min (48 atoms, 7 steps) on 16 vCPUs (AMD EPYC), summing to 4.0 min.", "r²SCAN single point, 6 runs: from 13 s (16 atoms, 100 k-points) to 2.2 min (48 atoms, 20 k-points, cell with vacuum) on 4 vCPUs (Intel Xeon), summing to 4.8 min.", "r²SCAN single point, 2 runs (48 atoms, cell with vacuum): 43 s (16 k-points) and 55 s (20 k-points) on 16 vCPUs (Intel Xeon).", "r²SCAN single point with band energies, 3 runs: from 15 s (16 atoms, 54 k-points, bands at 1 k-point) to 4.5 min (48 atoms, 20 k-points, bands at 22 k-points, cell with vacuum) on 4 vCPUs (Intel Xeon), summing to 5.1 min.", "r²SCAN single point with band energies, 2 runs (48 atoms, cell with vacuum): 2.4 min (20 k-points, bands at 22 k-points) and 3.3 min (16 k-points, bands at 16 k-points) on 16 vCPUs.", "HSE06 single point with band energies (16 atoms, 54 k-points, bands at 7 k-points): 54 s on 16 vCPUs (AMD EPYC).", "HSE06 single point, 3 runs (32 atoms, 9 k-points, cell with vacuum): 73 s to 2.1 min each on 16 vCPUs, summing to 5.0 min.", "Together these used 9.7 vCPU-hours.", "These runs were for 3 cuts of its faces together."]}}